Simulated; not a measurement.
{"formula": "Y2CoAl4Si2", "space_group": "I4/mmm", "property": "plasma frequency and Fermi velocity", "method": {"name": "r²SCAN", "program": "The DFT code and BoltzTraP2 26.3.1", "known_error": "In our tests on 28 metals, its plasma frequencies missed the measured ones by 13% in the median and were mostly too high, most of all in the magnets Fe and FeSn, at 1.7 and 2.6 times the measured."}, "notes": ["BoltzTraP2 interpolated the bands from 918 irreducible k-points. The sums over the Fermi surface are at 300 K, without spin–orbit coupling. The plasma frequency is Drude's, unscreened. All electrons are taken to have one mean free path λ, which isn't calculated. Correlations that make electrons heavier are left out."], "values": {"plasma_frequency_eV": 3.05, "rms_fermi_velocity_1e5_m_per_s": 5.4, "resistivity_times_mean_free_path_1e-16_ohm_m2": 29.1, "lowest_plasma_frequency_eV": 1.67, "highest_plasma_frequency_eV": 3.54, "resistivity_times_mean_free_path_along_best_axis_1e-16_ohm_m2": 21.5, "resistivity_times_mean_free_path_along_worst_axis_1e-16_ohm_m2": 102}, "structure": {"cell": {"a": 4.083, "c": 19.311}, "sites": [["Y", "4e", 0, 0, 0.1853], ["Co", "2a", 0, 0, 0], ["Al", "8g", 0, 0.5, 0.0662], ["Si", "4e", 0, 0, 0.3396]], "relaxed_in": "r²SCAN", "starting_structure": "a calculated one, made by putting other elements into a structure from the Materials Project or the Crystallography Open Database and relaxing it with the learned potential PET-OMat"}, "ground_state": {"method": "r²SCAN", "program": "dft", "energy_above_hull_meV_per_atom": 0, "magnetic_order": "none"}, "notes_on_the_results": {"notes": ["The plasma frequency is 3.54 eV in the ab plane and 1.67 along c, with a root mean square of 3.05. On their own k-mesh, these sums have 0.22 states per eV and atom at the Fermi level.", "The resistivity times λ is 21.5 × 10⁻¹⁶ Ω m² in the ab plane and 102 along c, with a harmonic mean of 29.1."]}, "run_times": {"this_property": ["r²SCAN single point with band energies (9 atoms, 288 k-points, bands at 60 k-points): 17 s on 4 vCPUs (AMD EPYC).", "r²SCAN single point with band energies, 6 runs (9 atoms, 288 k-points): from 10 s (bands at 157 k-points) to 17 s (bands at 918 k-points) on 16 vCPUs (AMD EPYC), summing to 73 s.", "BoltzTraP2, band interpolation and Boltzmann transport, 4 runs (9 atoms, 4 bands): from 4 s (157 irreducible k-points) to 7 s (918 irreducible k-points) on 4 vCPUs (Intel Xeon), summing to 22 s.", "Together these used 22 vCPU-minutes."]}}